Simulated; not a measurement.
{"formula": "Y3AlO6", "space_group": "Cmc2_1", "property": "point defect", "of": {"defect": "Si on Al's site"}, "method": {"name": "r²SCAN supercell at one k-point, searched from several starting structures in PBEsol, relaxed in VASP, given its energies by single points in our DFT code, corrected for its size, and set against HSE06's band edges", "program": "VASP 6.6.1 for the supercells' structures, with our DFT code for their energies, our DFT code for the band edges and the permittivity, and pydefect 0.10.1 for the correction", "known_error": "Twenty donors' levels were 0.15 eV from measured ones on average, but the seven deeper than 0.1 eV were 0.4 off and the worst 1.4; formation energies were 0.5 eV off for Schottky and Frenkel pairs, nearly all in halides, and a like calculation of neutral oxygen vacancies was 0.8 eV off. All those tests but the oxygen vacancies' had VASP's energies for the supercells, and not our DFT code's. The cells weren't relaxed again in our DFT code, which would usually change the energies only slightly."}, "notes": ["Charges from +1 to −1 were calculated, in a supercell of 80 atoms whose images lie 10.3 Å apart. There, at one mean-value k-point, away from Γ, VASP relaxed twelve defect structures with PBEsol, and then, with r²SCAN, the best at each charge that the defect held. A relaxation stops, often at its first step in the second functional, once it is predicted to gain under 4 meV more in the first or 8 meV in the second, and that gain is counted. One that runs out of steps may have up to 50 meV left. The size correction (after Kumagai and Oba) uses a static permittivity of 12.8 to 13.7 by axis.", "The remaining notes are on the crystal's structure and ground state.", "The gap in r²SCAN is typically 20 to 30% too narrow, by our tests."], "caution": "Some of these results are doubtful; see the notes after them.", "values": {"host_band_gap_eV": 6.08, "stable_charges": null, "transition_levels": [{"charges": "+1/0", "above_valence_band_eV": null, "below_conduction_band_eV": null}, {"charges": "0/-1", "above_valence_band_eV": null, "below_conduction_band_eV": null}], "formation_energy_with_fermi_level_at_valence_band_top_eV": {"+1": -4.0, "0": null, "-1": 6.5}, "formation_energy_with_fermi_level_in_mid_gap_eV": -0.97, "growth_for_these_energies": {"favours_the_defect": "most", "chemical_potentials_from_elements_at_0_K_eV": {"Si": 0.0, "Al": -1.1}, "in_equilibrium_with": ["the phases into which the crystal would decompose, in its place", "elemental Si", "solid Y₂O₃ from the Materials Project", "solid YAlO₃ from the Materials Project", "solid Y₂SiO₅ from the Materials Project"]}, "unpaired_electrons": {"+1": 0, "0": 1, "-1": 0}}, "structure": {"cell": {"a": 8.818, "b": 11.051, "c": 5.355}, "sites": [["Y", "4a", 0, 0.1032, 0], ["Y", "8b", 0.1927, 0.3941, 0.0447], ["Al", "4a", 0, 0.3056, 0.5813], ["O", "4a", 0, 0.2864, 0.2539], ["O", "4a", 0, 0.4548, 0.7065], ["O", "8b", 0.153, 0.238, 0.7453], ["O", "8b", 0.1605, 0.0157, 0.2738]], "relaxed_in": "r²SCAN", "starting_structure": "a calculated one from the Materials Project"}, "ground_state": {"method": "r²SCAN", "program": "our DFT code", "energy_above_hull_meV_per_atom": 15, "magnetic_order": "none"}, "notes_on_the_results": {"notes": ["Aligned by the mean electrostatic potential, HSE06's valence-band top lies 0.76 eV below r²SCAN's, and its conduction-band bottom 0.21 eV above r²SCAN's, whose gap is 5.10 eV with the supercell's settings. Unless it is said below, a deep level stays put while those edges move, so its depth changes by that edge's shift.", "The formation energies and levels are from single points in our DFT code with r²SCAN, at the same k-point, on the structures that VASP relaxed: the perfect cell's and the defect's at charges of +1, 0 and −1, and also as the trapped electron distorts it. The elements' energies are our DFT code's too, as the chemical potentials are. The structures, the spins, the orbitals that decide which states count and the relaxation that follows a capture are VASP's. So are r²SCAN's own gap and band edges above.", "At a charge of +1, it has 4 O at 1.65 Å, where Al had 4 O at 1.77 Å. At a charge of −1, it has 3 O at 1.71 Å, where Al had 4 O at 1.77 Å (of which 1 O is now 3.08 Å away), and lies 0.9 Å off the site. At a charge of 0 the defect has the localised electron. It is shared by two Y, which close from 3.53 to 3.34 Å and hold 36% and 22% of its orbital.", "These energies put the crystal 15 meV per atom above its competing phases of other formulas, which is within the functional's error, so it is taken as level with them, which narrows the chemical potentials' range or fixes them.", "The following capture's numbers are only for information, and aren't settled, since the energy of one of its two charges isn't. At a charge of 0 the defect can capture a hole from the valence-band top, which frees 5.16 eV. The atoms then move, by 2.6 amu^½ Å in mass-weighted distance, and give 1.39 eV to phonons, so the emission peaks at 3.77 eV. Of that relaxation, 0.36 eV is the correction for the cell's size, mostly for the ions' polarisation beyond it. The motion and its forces are only those within the cell. By the forces that set off that motion, the phonons' mean energy is 60 meV, and so the Huang–Rhys factor is 23. That makes the band 0.68 eV wide at half its height in the cold, and 0.75 eV at 300 K. The two states' parabolas cross 2.6 eV up, which is the classical barrier to capture without light. Any error in HSE06's gap passes into these energies.", "At a charge of 0 the electron is loosely trapped. In our tests such ones came out up to 1.1 eV deeper than in HSE06, so that charge's energy and levels aren't settled.", "These numbers aren't settled, and are only for information. The charges that came out stable are +1, 0 and −1. With the Fermi level at the valence-band top, the formation energy came out at 1.16 eV at a charge of 0. A localised carrier's energy is from an orbital of the distorted cell without it, and moves with its band edge from r²SCAN to HSE06. Counted from the valence-band top, the runs put the level (+1/0) at 5.16 eV and the level (0/−1) at 5.34 eV.", "O₂ is taken as no richer than at 1000 K and 1 bar, and all else is at 0 K. With the Fermi level less than 4.00 eV above the valence-band top its energy is below zero, so it would form until it had pushed the Fermi level back.", "Only the nearest neighbours are listed, so longer bonds may be left out. HSE06 often makes so wide a gap too narrow, by a few tenths of an eV or, in the widest, by over 2 eV, so levels may lie further from one edge or both than is given, and one just inside the true gap may be missed. The edges' error also passes into the formation energies of charged states, and of those with a shallow or localised carrier.", "The remaining notes are on the crystal's structure and ground state.", "Learned potentials relaxed some other structures of this formula and put them higher, and DFT didn't calculate them, so one may still be lower."]}, "run_times": {"this_property": ["Our DFT code, r²SCAN single point, 6 runs: from 19 s (20 atoms, 48 k-points) to 52 s (80 atoms, 1 k-point, spin-polarised) on 4 vCPUs (Intel Xeon), summing to 3.2 min.", "Our DFT code, HSE06 single point with band energies (20 atoms, 36 k-points, bands at 5 k-points): 1.9 min on 16 vCPUs (AMD EPYC).", "Our DFT code, r²SCAN single point with band energies, 2 runs (20 atoms, 90 k-points): 14 s (bands at 4 k-points) and 31 s (bands at 14 k-points) on 4 vCPUs.", "Our DFT code, r²SCAN DFPT Γ-point phonons, permittivity and Born charges with their ground state (20 atoms, 48 k-points, further k-points of its own for the field's response): 39 s on 16 vCPUs (AMD EPYC).", "pydefect, finite-size charge corrections, 20 runs: 2 to 4 s each on 4 vCPUs, summing to 45 s.", "Its runs, timed or not, include those on the perfect crystal, and any on an element, but not those behind its hull of competing phases."]}}